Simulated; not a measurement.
{"formula": "Y2MgS4", "space_group": "Pnma", "property": "electric field gradients and quadrupole couplings", "method": {"name": "r²SCAN", "program": "dft", "known_error": "In our tests on 74 crystals, 83 quadrupole couplings of various elements lay typically 10% from the measured ones, and within 25% four times in five, though small ones can be far off."}, "notes": ["The gradients are for atoms at rest. Vzz is the tensor's principal value of largest size. A coupling is the size of eQVzz/h, for the isotope's tabulated quadrupole moment Q (Stone, IAEA, INDC(NDS)-0833, 2021). A site's number counts its element's sites in the structure's order.", "The remaining notes are on the crystal's structure and ground state.", "The gap in r²SCAN is typically 20 to 30% too narrow, by our tests."], "caution": "Some of these results are doubtful; see the notes after them.", "structure": {"cell": {"a": 13.47, "b": 7.884, "c": 6.515}, "sites": [["Y", "4a", 0, 0, 0], ["Y", "4c", 0.2312, 0.25, 0.4924], ["Mg", "4c", 0.404, 0.25, 0.9204], ["S", "4c", 0.0692, 0.25, 0.7439], ["S", "4c", 0.4096, 0.25, 0.2864], ["S", "8d", 0.1701, 0.5099, 0.237]], "relaxed_in": "r²SCAN", "starting_structure": "a calculated one from the Materials Project"}, "values": {"sites": {"Y1": {"Vzz_1e21_V_per_m2": -2.26, "asymmetry": 0.83}, "Y2": {"Vzz_1e21_V_per_m2": -1.73, "asymmetry": 0.89}, "Mg": {"Vzz_1e21_V_per_m2": -0.88, "asymmetry": 0.51, "Vzz_axis": "towards a neighbouring S", "isotope": "25Mg", "quadrupole_coupling_size_MHz": 4.23, "highest_NQR_line_MHz": 1.21}, "S1": {"Vzz_1e21_V_per_m2": -1.22, "asymmetry": 0.7, "isotope": "33S", "quadrupole_coupling_size_MHz": 2.04, "highest_NQR_line_MHz": 1.1}, "S2": {"Vzz_1e21_V_per_m2": 1.89, "asymmetry": 0.81, "isotope": "33S", "quadrupole_coupling_size_MHz": 3.17, "highest_NQR_line_MHz": 1.75}, "S3": {"Vzz_1e21_V_per_m2": 1.41, "asymmetry": 0.81, "isotope": "33S", "quadrupole_coupling_size_MHz": 2.37, "highest_NQR_line_MHz": 1.31}}}, "ground_state": {"method": "r²SCAN", "program": "dft", "energy_above_hull_meV_per_atom": 23, "magnetic_order": "none"}, "notes_on_the_results": {"notes": ["Where the asymmetry is near 1, Vzz's sign and axis say little.", "The remaining notes are on the crystal's structure and ground state.", "Another structure of this formula, one from the Materials Project in space group Fd-3m, lies 12 meV per atom below the crystal."]}, "run_times": {"this_property": ["r²SCAN single point with electric field gradients (28 atoms, 72 k-points): 12 s on 16 vCPUs (AMD EPYC)."]}}